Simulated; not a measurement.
{"formula": "LiCaBi", "space_group": "Pnma", "property": "spin–orbit splittings at the band edges", "method": {"name": "r²SCAN with spin–orbit coupling", "program": "dft", "known_error": "In our tests on 11 semiconductors with no atom heavier than tellurium, r²SCAN's split-off energies were typically 5% under the measured ones (in Carrier and Wei, arXiv:cond-mat/0403409), while its gaps are usually too narrow, and its spin splittings have had only one test against measurement (Sakano et al., arXiv:1205.3005)."}, "notes": ["The bands, and so the gap, were made self-consistent with spin–orbit coupling, with no atom moved.", "The crystal has an inversion, which with time reversal keeps every level twofold, so no band's spins are split.", "The remaining notes are on the crystal's structure and ground state.", "The ground state's two gaps alone don't show whether spin–orbit coupling has inverted the bands.", "Without spin–orbit coupling, the gap in r²SCAN+rVV10 of a compound of Pb, Bi or Po can be far wider than the real one, as it is in PbTe and Bi₂Te₃.", "With spin–orbit coupling a gap in r²SCAN+rVV10 is usually too narrow, unless the bands are inverted, so it needn't be nearer the real one than the gap without."], "caution": "Some of these results are doubtful; see the notes after them.", "structure": {"cell": {"a": 7.752, "b": 4.698, "c": 8.441}, "sites": [["Li", "4c", 0.1513, 0.25, 0.072], ["Ca", "4c", 0.0105, 0.25, 0.7026], ["Bi", "4c", 0.2679, 0.25, 0.4001]], "relaxed_in": "r²SCAN+rVV10", "starting_structure": "a calculated one from the Materials Project"}, "values": {"r²SCAN_gap_without_the_coupling_eV": 0.88, "r²SCAN_gap_with_the_coupling_eV": 0.37, "valence_top_at": "Γ", "conduction_bottom_at": "Γ", "valence_spin_splitting_meV": 0, "valence_spin_splitting_coefficient_α_eV_Å": 0, "conduction_spin_splitting_meV": 0, "conduction_spin_splitting_coefficient_α_eV_Å": 0}, "ground_state": {"method": "r²SCAN+rVV10", "program": "dft", "energy_above_hull_meV_per_atom": 0, "magnetic_order": "none"}, "notes_on_the_results": {"notes": ["In so narrow a gap the coupling may have inverted the bands, which this calculation doesn't check.", "Without the coupling, the valence edge at Γ has three levels within 219 meV. With it, the second pair of levels there lies 148 meV lower than the first, and the third 1.45 eV lower. The closest fit to one threefold level has a split-off energy of 1.36 eV. That doesn't count as a value, since without the coupling another level lies 1.16 eV lower, and the coupling here may be strong enough to mingle the two.", "Without the coupling, the conduction edge isn't a threefold level that lies clear of the other bands, so it gets no split-off energy."]}, "run_times": {"this_property": ["r²SCAN single point, 2 runs (12 atoms): 7 s (45 k-points) and 15 s (128 k-points) on 4 vCPUs (AMD EPYC).", "r²SCAN single point with band energies (12 atoms, 90 k-points, bands at 102 k-points): 12 s on 16 vCPUs (AMD EPYC).", "r²SCAN single point with band energies (12 atoms, 90 k-points, bands at 15 k-points): 15 s on 4 vCPUs (AMD EPYC).", "r²SCAN+SOC single point with band energies (12 atoms, 54 k-points, with a search for the band edges over many further k-points): 15 s on 16 vCPUs (AMD EPYC).", "Together these used 9.7 vCPU-minutes."]}}